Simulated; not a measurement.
{"formula": "Sr3Ca3Ru4O14", "space_group": "P1", "property": "magnetic moments under pressure", "method": {"name": "r²SCAN, from cells of slightly less and more volume with the shape and atoms relaxed, at 0 K", "program": "dft", "known_error": "In our tests of r²SCAN on three strongly magnetic metals, the net moment's fall with pressure was within 12% of the measured one in two of them, but three times too small in YFe₂, and in 29 crystals whose d ln m/d ln V was 1 or more, another meta-GGA found no magnetic order in half, and typically differed by a factor of two in the rest."}, "notes": ["The remaining notes are on the crystal's structure and ground state.", "Without a U, r²SCAN can turn an insulating oxide or halide with moments into a metal.", "r²SCAN can give a metal moments that are too large, or that the real one lacks, and can choose the wrong order."], "caution": "The crystal's structure or ground state is in some doubt; see the notes after the results.", "structure": {"cell": {"a": 5.521, "b": 5.526, "c": 10.305, "alpha": 105.54, "beta": 90.38, "gamma": 90.04}, "sites": [["Sr", "1a", 0, 0, 0], ["Sr", "1a", 0.0518, 0.1887, 0.3772], ["Sr", "1a", 0.5481, 0.6759, 0.3743], ["Ca", "1a", 0.4828, 0.4785, 1.0012], ["Ca", "1a", 0.4829, 0.8518, 0.7499], ["Ca", "1a", 0.9825, 0.382, 0.7504], ["Ru", "1a", 0.0195, 0.5829, 0.1765], ["Ru", "1a", 0.0218, 0.7813, 0.5756], ["Ru", "1a", 0.5213, 0.0802, 0.1771], ["Ru", "1a", 0.5229, 0.2814, 0.578], ["O", "1a", 0.0119, 0.7358, 0.3776], ["O", "1a", 0.0395, 0.4454, 0.9762], ["O", "1a", 0.0439, 0.8135, 0.7671], ["O", "1a", 0.2329, 0.0899, 0.6058], ["O", "1a", 0.2433, 0.8497, 0.1605], ["O", "1a", 0.3019, 0.3734, 0.1991], ["O", "1a", 0.3147, 0.5578, 0.5507], ["O", "1a", 0.5166, 0.0371, 0.9777], ["O", "1a", 0.5226, 0.129, 0.3784], ["O", "1a", 0.5401, 0.4414, 0.7757], ["O", "1a", 0.7311, 0.0081, 0.6089], ["O", "1a", 0.7326, 0.7796, 0.1485], ["O", "1a", 0.8017, 0.3119, 0.1995], ["O", "1a", 0.8116, 0.4777, 0.5534]], "relaxed_in": "r²SCAN", "starting_structure": "a calculated one from the Materials Project"}, "values": {"log_moment_slope_with_log_volume": 0.07, "hydrostatic_bulk_modulus_GPa": 161}, "ground_state": {"method": "r²SCAN", "program": "dft", "energy_above_hull_meV_per_atom": 20, "magnetic_order": "ferromagnetic", "kind_of_order_is_decided_in_this_method": false}, "notes_on_the_results": {"notes": ["With 2% less and more volume (steps of 0.02 in ln V), and the shape and atoms relaxed, in the same magnetic order, the pressure changes by +3.38 and −3.07 GPa, which is a bulk modulus of 161 GPa. Each 1% of volume changes a by 0.39%, b by 0.28% and c by 0.32%, and the angles too.", "The integral of the spin density's size, which is 0.34 μB per atom, changes by −0.14% when squeezed and by +0.14% when stretched, so d ln m/d ln V is 0.07. The net moment doesn't change.", "The remaining notes are on the crystal's structure and ground state.", "The magnetic order is undecided, since the lowest states are too close to rank with confidence.", "The ground state leaves out spin–orbit coupling, which is strong on Ru, and can change or remove the moments, and with them the order and any gap."]}, "run_times": {"this_property": ["r²SCAN relaxation in a fixed cell, 11 runs (24 atoms, 320 k-points, spin-polarised): from 3.6 min (4 steps) to 6.8 min (6 steps) on 16 vCPUs (AMD EPYC), summing to 60 min."]}}